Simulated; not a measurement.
{"material": "amorphous SiO₂/largely crystalline HfO₂ with an oxide layer of 50% Be and 50% In", "family": "dipole layers between amorphous silica and largely crystalline hafnia", "design": {"dopant": "Be", "codopant": "In", "share": 50}, "added_cations_1e14_per_cm2": {"Be": 3.63, "In": 3.63}, "method": "Learned potentials made this structure. NEP89 quenched the two films, and PET-MAD relaxed them, and then, with every mass set to 25 u, melted the middle of the stack at 5000 K, held it at 3200 K for 4.5 ps, cooled it to 1400 K in 9 ps and then to 100 K, and relaxed it. r²SCAN at 500 eV (PAW, Γ point, dipole correction) then relaxed it for up to 12 steps, towards 0.12 eV/Å. Atoms tagged 0 stayed where the potentials put them, and those tagged 2 moved as one body. The undoped stacks' and crystalline oxides' values were calculated beforehand in the DFT code, with the same PAW files. A threshold shift is the vacuum step of a blank, which is the same stack with a layer of HfO₂, less this stack's.", "check_against_measurements": "This method missed its check: for six elements, differences between mean shifts were 0.32 V off, where 0.25 was allowed and predicting no change gives 0.44. That supports a large change's direction, and not its size. The other quantities are unchecked. No measured shift was compared for Be. No measured shift was compared for In.", "limits": "There is no silicon channel, gate metal or fixed charge, and the layer was put at the interface by hand. The potentials have no explicit long-range electrostatics. PET-MAD's energies favour large dipoles more than r²SCAN's do, so it probably exaggerates differences between layers. The slab's free faces can set its gap. The melt's height is fixed by an assumed volume for each oxide, which the added thickness mostly repeats.", "note": "This is one small glass. Its step scatters from glass to glass by 0.6 to 1.2 V, depending on the layer, so only the mean of many is a prediction. A state's shares are as the DFT code divides it among the atoms, and another division would give other shares.", "zero_of_the_shifts": "The blank only adds HfO₂ to HfO₂, which should shift nothing, yet its vacuum step lies 0.26 ± 0.05 V from that of the stack with no layer, for an unknown cause. So the zero of these shifts is unsure by about that much, and those from the blank were mostly more negative than the measured ones. This layer's mean shift is negative from the blank and positive from the stack with no layer, so the calculation doesn't show which way it moves a threshold.", "threshold_shift_of_all_cells_V": {"mean": -0.078, "standard_error": 0.077, "cells": 125, "mean_from_the_stack_with_no_layer": 0.182}, "r2SCAN": {"vacuum_step_hafnia_less_silica_eV": -1.062, "slab_gap_eV": 3.813, "highest_filled_state_shares": {"O": 0.95, "Si": 0.0, "Hf": 0.05, "Be": 0.0, "In": 0.0}, "lowest_empty_state_shares": {"O": 0.57, "Si": 0.03, "Hf": 0.09, "Be": 0.01, "In": 0.29}, "threshold_shift_V": -0.527, "largest_force_left_eV_per_angstrom": 0.068, "dopants": {"Be": {"effective_coordination_number": 3.13, "oxygen_bond_angstrom": 1.574, "share_of_its_oxygens_on_Si": 0.09, "share_of_its_oxygens_on_Hf": 0.91}, "In": {"effective_coordination_number": 4.4, "oxygen_bond_angstrom": 2.073, "share_of_its_oxygens_on_Si": 0.67, "share_of_its_oxygens_on_Hf": 0.33}}, "Si_O_Si_bridges": 40, "oxygens_on_one_Si": 16, "O_O_bonds": 0}, "structure_from_the_learned_potentials": {"cell_angstrom": [10.5, 10.5, 28.0], "elements": "O Si O O Si O O O O O O O Si Si O O Si Si O O Si O O O O O O Si Si O Si Si O Si Si Si O Si O O O Si Si O O O O O Si Si O O Si Si O O O O O O Si O O O O Si O O O O Si O O O O Hf O O Hf O O O O O O O Hf O O O O O O Hf O O O O Hf O O O Hf Hf O O Hf Hf O O O O O O O O Hf O Hf O Hf Hf O Hf O Hf O Hf O Hf Hf O Hf O O Hf O Hf Hf O O Hf O Hf O Be In In Be O O Be Be O O O O In O O O In", "tags": "111010100010011100000100100111111011000101011111000100100001010010110010122222112211112221212122112212111122211111121222122221212111212122211211111111111111111111", "positions_angstrom": [[2.039, 5.464, 9.886], [0.819, 9.472, 15.494], [0.11, 1.279, 9.72], [10.174, 3.996, 5.071], [5.431, 1.534, 11.62], [6.128, 1.006, 5.549], [5.666, 1.75, 10.029], [4.032, 7.667, 8.172], [0.287, 7.834, 7.387], [8.171, 8.088, 7.736], [8.824, 2.57, 14.596], [9.475, 1.37, 5.462], [5.433, 10.312, 6.443], [3.001, 4.264, 9.331], [9.636, 9.141, 9.703], [0.752, 2.849, 11.8], [9.619, 8.668, 8.137], [2.504, 10.096, 6.705], [2.319, 4.42, 5.45], [2.261, 8.677, 5.903], [0.765, 8.012, 5.842], [6.917, 6.888, 9.796], [1.303, 0.606, 6.332], [10.314, 9.224, 5.232], [9.183, 0.267, 11.635], [5.412, 8.695, 6.126], [7.575, 3.194, 5.373], [2.138, 6.702, 10.96], [5.026, 9.069, 11.714], [4.31, 4.319, 10.308], [7.07, 6.68, 11.386], [9.379, 0.275, 10.04], [10.19, 3.942, 9.618], [4.936, 7.294, 6.868], [4.501, 5.22, 11.674], [0.641, 2.738, 10.195], [6.409, 2.52, 7.675], [6.594, 1.3, 8.736], [6.242, 6.45, 7.315], [2.148, 2.902, 9.559], [8.523, 5.543, 8.295], [3.392, 3.103, 15.843], [10.264, 0.127, 6.116], [8.037, 0.912, 9.34], [1.049, 6.701, 12.139], [4.132, 9.042, 12.998], [6.079, 5.514, 11.892], [6.388, 8.117, 11.899], [9.132, 2.937, 5.78], [0.816, 5.0, 5.703], [6.099, 10.469, 7.926], [2.058, 8.037, 10.043], [6.217, 2.586, 6.05], [9.75, 4.507, 8.169], [0.199, 7.905, 15.298], [9.269, 3.171, 7.384], [0.504, 5.069, 7.301], [4.152, 6.164, 5.992], [0.719, 6.55, 5.139], [4.393, 9.189, 10.239], [3.755, 4.588, 6.222], [3.716, 6.648, 11.455], [2.544, 9.824, 8.297], [3.454, 4.271, 7.786], [10.08, 0.032, 15.288], [7.463, 6.754, 8.308], [5.972, 10.466, 11.82], [3.873, 1.43, 12.139], [3.888, 0.28, 6.302], [4.923, 3.544, 5.724], [3.262, 8.679, 9.187], [9.679, 10.195, 7.579], [9.38, 7.579, 19.262], [2.801, 2.375, 20.909], [0.075, 2.367, 21.104], [4.205, 7.616, 21.399], [2.833, 0.618, 22.86], [8.085, 0.619, 22.86], [9.938, 6.822, 13.362], [6.712, 0.657, 18.88], [0.069, 5.863, 21.108], [8.079, 4.118, 22.875], [7.761, 0.426, 14.343], [9.719, 5.209, 14.272], [9.749, 2.472, 17.74], [1.26, 9.299, 17.08], [9.452, 4.114, 21.399], [2.829, 4.115, 22.87], [0.394, 0.612, 22.919], [3.637, 1.998, 17.084], [2.792, 5.861, 20.912], [7.281, 4.314, 15.157], [8.042, 5.861, 20.914], [6.078, 4.65, 16.698], [8.052, 2.377, 20.914], [0.076, 9.362, 21.1], [4.024, 7.784, 19.245], [9.777, 5.591, 17.506], [1.543, 2.366, 22.491], [8.082, 7.614, 22.864], [2.619, 4.309, 16.573], [5.64, 7.621, 22.929], [5.377, 7.732, 17.742], [0.006, 7.457, 17.431], [4.893, 3.546, 15.396], [9.156, 4.15, 19.371], [4.205, 4.118, 21.399], [6.794, 2.369, 22.496], [5.322, 9.366, 21.107], [6.854, 4.238, 18.503], [9.229, 0.57, 19.249], [6.779, 7.717, 19.166], [9.103, 8.96, 17.318], [3.929, 0.58, 19.177], [6.572, 9.383, 17.032], [0.39, 7.615, 22.924], [6.7, 2.312, 14.68], [5.645, 0.618, 22.922], [9.457, 7.612, 21.396], [5.638, 4.118, 22.928], [7.883, 9.434, 18.854], [4.211, 0.62, 21.395], [2.83, 7.614, 22.866], [6.789, 5.867, 22.499], [5.326, 2.37, 21.106], [7.929, 2.414, 18.692], [5.318, 5.869, 21.113], [2.651, 9.374, 18.662], [2.799, 9.365, 20.911], [2.799, 5.419, 18.348], [8.1, 5.929, 18.791], [1.353, 0.805, 18.721], [1.542, 9.362, 22.491], [3.928, 4.012, 19.24], [8.051, 9.365, 20.912], [2.618, 2.36, 18.868], [0.388, 4.113, 22.925], [9.462, 0.614, 21.394], [6.792, 9.366, 22.493], [6.728, 2.227, 16.903], [1.718, 7.179, 18.38], [1.538, 5.862, 22.495], [1.314, 3.962, 18.731], [5.286, 0.627, 17.352], [2.666, 2.273, 14.639], [9.214, 1.126, 14.623], [3.674, 0.243, 14.057], [7.817, 9.705, 12.567], [10.282, 4.014, 18.228], [3.819, 4.485, 12.91], [4.074, 9.364, 17.235], [10.393, 1.201, 18.418], [8.786, 4.112, 14.705], [4.49, 5.977, 17.206], [6.257, 2.378, 12.713], [8.57, 6.569, 11.881], [1.98, 9.818, 14.514], [2.516, 2.991, 12.684], [8.45, 8.237, 13.869], [5.265, 0.798, 15.262], [7.005, 6.436, 17.024], [8.151, 9.272, 15.581]]}, "structure_after_r2SCAN": {"cell_angstrom": [10.5, 10.5, 28.0], "elements": "O Si O O Si O O O O O O O Si Si O O Si Si O O Si O O O O O O Si Si O Si Si O Si Si Si O Si O O O Si Si O O O O O Si Si O O Si Si O O O O O O Si O O O O Si O O O O Si O O O O Hf O O Hf O O O O O O O Hf O O O O O O Hf O O O O Hf O O O Hf Hf O O Hf Hf O O O O O O O O Hf O Hf O Hf Hf O Hf O Hf O Hf O Hf Hf O Hf O O Hf O Hf Hf O O Hf O Hf O Be In In Be O O Be Be O O O O In O O O In", "tags": "111010100010011100000100100111111011000101011111000100100001010010110010122222112211112221212122112212111122211111121222122221212111212122211211111111111111111111", "positions_angstrom": [[2.041, 5.45, 9.851], [0.837, 9.288, 15.399], [0.107, 1.276, 9.687], [10.174, 3.996, 5.071], [5.435, 1.457, 11.599], [6.128, 1.006, 5.549], [5.655, 1.721, 10.016], [4.032, 7.667, 8.172], [0.287, 7.834, 7.387], [8.171, 8.088, 7.736], [8.891, 2.404, 14.525], [9.475, 1.37, 5.462], [5.433, 10.312, 6.443], [2.995, 4.241, 9.322], [9.63, 9.139, 9.703], [0.75, 2.828, 11.778], [9.619, 8.668, 8.137], [2.504, 10.096, 6.705], [2.319, 4.42, 5.45], [2.261, 8.677, 5.903], [0.765, 8.012, 5.842], [6.883, 6.847, 9.783], [1.303, 0.606, 6.332], [10.314, 9.224, 5.232], [9.208, 0.274, 11.629], [5.412, 8.695, 6.126], [7.575, 3.194, 5.373], [2.152, 6.67, 10.935], [5.059, 9.005, 11.694], [4.299, 4.277, 10.297], [7.064, 6.594, 11.363], [9.383, 0.279, 10.03], [10.19, 3.944, 9.616], [4.936, 7.294, 6.868], [4.485, 5.163, 11.671], [0.635, 2.73, 10.177], [6.409, 2.52, 7.675], [6.594, 1.3, 8.736], [6.242, 6.45, 7.315], [2.14, 2.883, 9.537], [8.523, 5.543, 8.295], [3.436, 2.93, 15.792], [10.264, 0.127, 6.116], [8.035, 0.911, 9.341], [1.057, 6.638, 12.099], [4.196, 8.942, 12.997], [6.066, 5.444, 11.883], [6.41, 8.042, 11.876], [9.132, 2.937, 5.78], [0.816, 5.0, 5.703], [6.099, 10.469, 7.926], [2.061, 8.02, 10.042], [6.217, 2.586, 6.05], [9.75, 4.507, 8.169], [0.242, 7.717, 15.177], [9.269, 3.171, 7.384], [0.504, 5.069, 7.301], [4.152, 6.164, 5.992], [0.719, 6.55, 5.139], [4.396, 9.16, 10.237], [3.755, 4.588, 6.222], [3.722, 6.598, 11.442], [2.544, 9.824, 8.297], [3.454, 4.271, 7.786], [10.088, -0.153, 15.25], [7.463, 6.754, 8.308], [6.005, 10.398, 11.781], [3.88, 1.335, 12.106], [3.888, 0.28, 6.302], [4.923, 3.544, 5.724], [3.257, 8.672, 9.186], [9.679, 10.195, 7.579], [9.48, 7.341, 19.153], [2.905, 2.124, 20.8], [0.179, 2.116, 20.995], [4.309, 7.365, 21.29], [2.937, 0.367, 22.751], [8.189, 0.368, 22.751], [9.947, 6.674, 13.305], [6.807, 0.423, 18.779], [0.173, 5.612, 20.999], [8.183, 3.867, 22.766], [7.792, 0.273, 14.279], [9.738, 5.057, 14.207], [9.846, 2.235, 17.636], [1.311, 9.078, 16.966], [9.556, 3.863, 21.29], [2.933, 3.864, 22.76], [0.498, 0.361, 22.81], [3.691, 1.79, 16.994], [2.896, 5.61, 20.803], [7.338, 4.123, 15.122], [8.146, 5.61, 20.805], [6.127, 4.418, 16.663], [8.156, 2.126, 20.804], [0.18, 9.111, 20.991], [4.103, 7.524, 19.146], [9.877, 5.352, 17.398], [1.647, 2.115, 22.382], [8.186, 7.363, 22.756], [2.67, 4.124, 16.535], [5.744, 7.37, 22.82], [5.457, 7.495, 17.653], [0.083, 7.222, 17.319], [4.938, 3.353, 15.334], [9.26, 3.91, 19.263], [4.309, 3.867, 21.29], [6.898, 2.118, 22.387], [5.426, 9.115, 20.998], [6.951, 4.008, 18.453], [9.33, 0.313, 19.13], [6.86, 7.484, 19.078], [9.139, 8.678, 17.2], [4.021, 0.354, 19.074], [6.623, 9.166, 16.947], [0.494, 7.364, 22.815], [6.749, 2.14, 14.626], [5.749, 0.367, 22.812], [9.561, 7.361, 21.287], [5.742, 3.867, 22.819], [7.966, 9.194, 18.756], [4.315, 0.368, 21.286], [2.934, 7.363, 22.757], [6.893, 5.616, 22.39], [5.43, 2.119, 20.997], [8.025, 2.182, 18.594], [5.422, 5.618, 21.004], [2.717, 9.133, 18.552], [2.904, 9.114, 20.802], [2.892, 5.226, 18.333], [8.198, 5.692, 18.688], [1.438, 0.566, 18.619], [1.646, 9.111, 22.382], [4.027, 3.765, 19.139], [8.156, 9.114, 20.803], [2.678, 2.14, 18.774], [0.492, 3.862, 22.816], [9.566, 0.363, 21.285], [6.896, 9.115, 22.384], [6.771, 2.036, 16.842], [1.791, 6.991, 18.293], [1.642, 5.611, 22.386], [1.397, 3.748, 18.677], [5.343, 0.411, 17.279], [2.687, 2.126, 14.587], [9.25, 0.957, 14.572], [3.668, 0.129, 14.032], [7.874, 9.605, 12.483], [10.383, 3.784, 18.125], [3.786, 4.419, 12.89], [4.131, 9.134, 17.144], [10.48, 0.953, 18.294], [8.83, 3.938, 14.643], [4.563, 5.742, 17.164], [6.266, 2.3, 12.682], [8.574, 6.446, 11.812], [1.952, 9.685, 14.381], [2.522, 2.89, 12.653], [8.49, 8.111, 13.772], [5.314, 0.61, 15.194], [7.077, 6.195, 16.957], [8.164, 9.102, 15.496]]}, "run_times": ["melt and quench of 2 cells with the learned potential PET-MAD, 64 runs (162 atoms): 2,107 to 5,176 s each on 4 vCPUs (AMD EPYC, Intel Xeon).", "r²SCAN relaxation, 128 runs (162 atoms): 114 to 849 s each on 16 vCPUs (AMD EPYC, Intel Xeon).", "HSE06 single point, 4 runs (162 atoms): 663 to 802 s each on 16 vCPUs (Intel Xeon)."]}